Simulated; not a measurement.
{"formula": "Y4Ni3RuSi4", "space_group": "P-4m2", "property": "electric field gradients and quadrupole couplings", "method": {"name": "r²SCAN", "program": "our DFT code", "known_error": "In our tests on 74 crystals, none a known magnet or with a U, 83 quadrupole couplings lay typically 10% from the measured ones, but small ones can be far off, and in four salts with nearly degenerate d orbitals Fe's Mössbauer splittings were mostly 1.6 to 3 times too large."}, "notes": ["The gradients are for atoms at rest. Vzz is the tensor's principal value of largest size. A coupling is the size of eQVzz/h, for the isotope's tabulated quadrupole moment Q (Stone, IAEA, INDC(NDS)-0833, 2021). A site's number counts its element's sites in the structure's order.", "The gradients are those of the magnetic state, whose order, uneven filling of the orbitals or slight distortion can give a site a gradient or an asymmetry that the structure's symmetry forbids. Where it makes a site's atoms differ, the largest is given. An NQR line leaves out the hyperfine field of that order, which would split it."], "caution": "Some of these results are doubtful; see the notes after them.", "structure": {"cell": {"a": 4.008, "c": 13.39}, "sites": [["Y", "2g", 0, 0.5, 0.1559], ["Y", "2g", 0, 0.5, 0.6673], ["Ni", "1a", 0, 0, 0], ["Ni", "1b", 0.5, 0.5, 0], ["Ni", "1c", 0.5, 0.5, 0.5], ["Ru", "1d", 0, 0, 0.5], ["Si", "2g", 0, 0.5, 0.401], ["Si", "2g", 0, 0.5, 0.9083]], "relaxed_in": "r²SCAN", "starting_structure": "a calculated one, made by putting other elements into a structure from the Materials Project or the Crystallography Open Database and relaxing it with the learned potential PET-OMat"}, "values": {"sites": {"Y1": {"Vzz_1e21_V_per_m2": 1.64, "asymmetry": 0.32}, "Y2": {"Vzz_1e21_V_per_m2": -1.38, "asymmetry": 0.44}, "Ni1": {"Vzz_1e21_V_per_m2": 0.71, "asymmetry": 0.0, "Vzz_axis": "along c", "isotope": "61Ni", "quadrupole_coupling_size_MHz": 2.79, "highest_NQR_line_MHz": 1.4}, "Ni2": {"Vzz_1e21_V_per_m2": 0.6, "asymmetry": 0.0, "Vzz_axis": "along c", "isotope": "61Ni", "quadrupole_coupling_size_MHz": 2.37, "highest_NQR_line_MHz": 1.18}, "Ni3": {"Vzz_1e21_V_per_m2": -2.49, "asymmetry": 0.0, "Vzz_axis": "along c", "isotope": "61Ni", "quadrupole_coupling_size_MHz": 9.75, "highest_NQR_line_MHz": 4.87}, "Ru": {"Vzz_1e21_V_per_m2": -4.68, "asymmetry": 0.0, "isotope": "101Ru", "quadrupole_coupling_size_MHz": 52.0, "highest_NQR_line_MHz": 15.6}, "Si1": {"Vzz_1e21_V_per_m2": 1.31, "asymmetry": 0.62}, "Si2": {"Vzz_1e21_V_per_m2": 0.9, "asymmetry": 0.03}}}, "ground_state": {"method": "r²SCAN", "program": "our DFT code", "energy_above_hull_meV_per_atom": 33, "magnetic_order": "ferromagnetic", "kind_of_order_is_decided_in_this_method": false}, "notes_on_the_results": {"notes": ["At Ni2, a coarser mesh of k-points changes the gradient by 7%.", "By Löwdin's projections, Ni1's d orbitals hold 8.87 electrons, and dxy + dx²−y² − (dxz + dyz)/2 − dz² is +0.02, with z along the axis of Vzz; Ni2's d orbitals hold 8.88 electrons, and dxy + dx²−y² − (dxz + dyz)/2 − dz² is +0.02, with z along the axis of Vzz; Ni3's d orbitals hold 8.82 electrons, and dxy + dx²−y² − (dxz + dyz)/2 − dz² is −0.10, with z along the axis of Vzz. These counts move charge from anions to cations, so they compare only between sites with like neighbours, and to about 0.03 electron. A positive imbalance makes Vzz more positive, but uneven p orbitals, which aren't counted, often outweigh it.", "The gradient at Ni1, Ni2 and Ni3 is less sure than the known error says. In our repeats of gradients over 0.3 × 10²¹ V/m² that passed our other checks, our DFT code's and VASP's sizes differed by over a quarter at 17 of 48 sites of Ni and 12 of 44 of Ir, against 4% of all others.", "At Y1, Y2, Ru, Si1 and Si2, a coarser mesh of k-points may change the gradient by up to a quarter, or by 0.04 × 10²¹ V/m² where it is small.", "The remaining notes are on the crystal's structure and ground state.", "The magnetic order is undecided, since a rougher run with opposed spins, which are slight within the atomic spheres, ended near or below parallel spins and wasn't followed up. DFT often gives a metal weak moments that the real one lacks, so this one's may not be real."]}, "run_times": {"this_property": ["Our DFT code, r²SCAN single point with electric field gradients, 2 runs (12 atoms, spin-polarised): 63 s (432 k-points) and 1.8 min (864 k-points) on 16 vCPUs (AMD EPYC).", "Our DFT code, r²SCAN single point (12 atoms, 432 k-points, spin-polarised): 71 s on 16 vCPUs (AMD EPYC).", "Together these used 64 vCPU-minutes."]}}